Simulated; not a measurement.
{"reaction": "Ge(nPr)Cl3 → GeCl3 + nPr", "what": "Loss of nPr from trichloro(propyl)germane as a radical, in the gas", "ligands": {"nPr": "propyl"}, "about": "Each species is calculated as one uncharged molecule in vacuum, in its lowest form found, whatever its form in a real solid, liquid or vapour. Molecules are chosen to fill series, and some have never been made.", "series": ["Loss of nPr from M(nPr)Cl3 as a radical, in the gas", "Loss of X from GeCl3X as a radical, in the gas", "Loss of nPr from Ge(nPr)Z3 as a radical, in the gas"], "method": {"program": "The DFT code, in Gaussian basis sets, with all electrons and scalar relativity (X2C).", "structures": "Shapes, conformers and spins were searched with the learned potential OrbMol-v2. The lowest few of each spin were then relaxed in PBE0-D3(BJ), which also gave the harmonic vibrations. That used x2c-TZVPPall on C and H, and the energies' basis on other atoms.", "energies": "Single points on those structures, each with a search for lower electronic states, in x2c-TZVPPall (quadruple zeta from K on) with added diffuse functions, and with no counterpoise correction. Open shells are unrestricted, and so is a singlet where that lowers it. Each species has the spin that is lowest in ωB97M-V, which is the main method. ωB97M(2) is a double hybrid.", "CCSD(T)": "On restricted Hartree–Fock orbitals, in x2c-TZVPPall, plus MP2's change on going to x2c-QZVPPall with added diffuse functions. Hf to Hg instead have cc-pwCVTZ-PP and cc-pwCVQZ-PP, with core potentials. The valence is correlated, with any shells just under it, and the rest is frozen. It isn't extrapolated to a complete basis.", "thermal_terms": "An ideal gas at 1 bar, of rigid rotors with PBE0-D3(BJ)'s unscaled harmonic vibrations. The entropy of modes under about 100 cm⁻¹ is damped by Grimme's formula. Only one conformer counts, so entropies and free energies of floppy molecules are rough. All the methods share these terms, and the spin–orbit shift.", "charges_and_bond_orders": "Intrinsic charges and spin populations come from the DFT code's own form of intrinsic atomic orbitals, and bond orders are Wiberg–Mayer indices in similar orbitals.", "spin_orbit_coupling": "Only degenerate radicals' first-order lowering is counted, from their PBE0 orbitals, or for a free atom from the DFT code's built-in PBE atom."}, "check_against_measurements": "On 36 measured main-group bond enthalpies (nearly all to H, halogens or alkyls, and none of them to Ga or In), ωB97M-V is off by a mean of 10 kJ/mol (3.1%), and passes the marks that were set beforehand. Its changes between like molecules are 18% off, and 40 of the 40 clear ones have the right sign. The other methods' mean errors are PBE0-D3(BJ) 4.7% on 39, r²SCAN-D4 5.4% on 39, ωB97M(2) 3.3%, CCSD(T) 3.3% on 38. Cases that the two ωB97M functionals were probably fitted to don't count for those.", "check_of_the_search": "Of 139 random reactions that were searched again, with 2.5 times the effort and other random starts, 0 of 263 species and 2 of 32 saddles came out over 4 kJ/mol lower. The largest fall in a barrier was 41 kJ/mol (13%). The reaction enthalpies moved by a mean of 0.1 kJ/mol (0.04%). That leaves out 1 whose repeat hadn't ended.", "products_less_reactants": {"enthalpy_at_298_K_kJ_per_mol": {"ωB97M-V": 318.9, "PBE0-D3(BJ)": 308.6, "r²SCAN-D4": 289.7, "ωB97M(2)": 332.2, "CCSD(T)": 332.0}, "agreement": "The 5 values agree on its sign. They span 43 kJ/mol, or 13% of ωB97M-V's.", "its_parts_kJ_per_mol": {"ωB97M-V electronic energy": 333.5, "spin–orbit shift": 0.0, "PBE0-D3(BJ) zero-point energy": -17.4, "heating to 298 K": 2.8}, "PBE0-D3(BJ)_entropy_at_298_K_J_per_mol_K": 194, "ωB97M-V_Gibbs_energy_at_1_bar_kJ_per_mol": {"298 K": 261, "500 K": 220, "700 K": 179}, "D3(BJ)_dispersion's_part_of_PBE0's_value_kJ_per_mol": 13.5}, "the_broken_bond_in_PBE0-D3(BJ)": {"ligand": "nPr", "distances_Å": {"Ge–C": 1.929}, "bond_order": 0.88, "relaxed_force_constant_N_per_m": 262, "ligand's_intrinsic_charge_e": -0.14, "ligand's_Bader_charge_e": -0.21, "electronic_energy_to_part_the_unrelaxed_fragments_kJ_per_mol": 350, "their_relaxation_afterwards_kJ_per_mol": {"the rest": -1, "the ligand": -27}}, "ceilings_on_the_rate": {"method": "A rough ceiling, as no path was searched: the equilibrium constant, times the rate at which the two products would rejoin if every collision of hard spheres 5 Å across did so, and at most kT/h. A barrier to rejoining, a change of spin or the need to line up makes the real rate lower, perhaps by powers of ten. It's the forward rate alone, in the high-pressure limit, so a small molecule at a reactor's pressure can be far slower, and a surface far faster. The rates aren't checked against measurements, and an error of 10 kJ/mol changes one 8-fold at 300 °C. The methods share their entropies, whose error can be tenfold too, and isn't in the spread.", "200 °C": {"log10_of_the_rate_per_s": {"ωB97M-V": -15.1, "PBE0-D3(BJ)": -13.9, "r²SCAN-D4": -11.8, "ωB97M(2)": -16.5, "CCSD(T)": -16.5}, "spread_across_methods_in_powers_of_ten": 4.7, "in_ωB97M-V": {"set_by": "the products' parting", "ΔH_kJ_per_mol": 318, "log10_of_the_prefactor_of_exp(−ΔH/RT)_per_s": 20.1}}, "300 °C": {"log10_of_the_rate_per_s": {"ωB97M-V": -8.9, "PBE0-D3(BJ)": -8.0, "r²SCAN-D4": -6.2, "ωB97M(2)": -10.1, "CCSD(T)": -10.1}, "spread_across_methods_in_powers_of_ten": 3.9, "in_ωB97M-V": {"set_by": "the products' parting", "ΔH_kJ_per_mol": 318, "log10_of_the_prefactor_of_exp(−ΔH/RT)_per_s": 20.1}}, "400 °C": {"log10_of_the_rate_per_s": {"ωB97M-V": -4.6, "PBE0-D3(BJ)": -3.8, "r²SCAN-D4": -2.3, "ωB97M(2)": -5.6, "CCSD(T)": -5.6}, "spread_across_methods_in_powers_of_ten": 3.3, "in_ωB97M-V": {"set_by": "the products' parting", "ΔH_kJ_per_mol": 317, "log10_of_the_prefactor_of_exp(−ΔH/RT)_per_s": 20.0}}}, "species": [{"species": "Ge(nPr)Cl3", "name": "trichloro(propyl)germane", "formula": "C3H7Cl3Ge", "spin": "singlet", "starts_relaxed": {"by the learned potential": 24, "by DFT, until clearly higher": 2}, "in_PBE0-D3(BJ)": {"bonds_to_the_centre": [{"ligand": "nPr", "count": 1, "distances_Å": {"Ge–C": 1.929}, "bond_order": 0.88, "relaxed_force_constant_N_per_m": 262, "ligand's_intrinsic_charge_e": -0.14}, {"ligand": "Cl", "count": 3, "distances_Å": {"Ge–Cl": 2.135}, "bond_order": 0.88, "relaxed_force_constant_N_per_m": 252, "ligand's_intrinsic_charge_e": -0.3}], "angles_degrees": {"C–Ge–Cl": [111, 112], "Cl–Ge–Cl": [107, 108]}, "centre's_charge_e": {"intrinsic": 1.04, "Bader": 1.84}, "dipole_moment_D": 3.21, "highest_filled_level_eV": -8.86, "orbital_gap_eV": 7.54, "zero_point_energy_kJ_per_mol": 258.8, "entropy_at_298_K_J_per_mol_K": 429, "strongest_harmonic_infrared_bands_[cm⁻¹,km/mol]": [[406, 32], [431, 172], [1102, 20], [3048, 30], [3128, 43]], "atoms_Å": "Ge 0.000 0.000 0.000; C -0.056 -1.970 3.782; C 0.242 -1.698 2.317; C -0.358 -0.378 1.858; H -1.132 -2.017 3.963; H 0.354 -1.183 4.420; H 0.379 -2.918 4.101; H 1.323 -1.684 2.156; H -0.151 -2.512 1.702; H 0.041 0.470 2.419; H -1.446 -0.365 1.963; Cl -0.856 1.858 -0.611; Cl 2.100 0.105 -0.385; Cl -0.792 -1.522 -1.275"}}, {"species": "GeCl3", "name": "germanium trichloride", "formula": "Cl3Ge", "spin": "doublet", "⟨S²⟩_in_ωB97M-V": 0.754, "starts_relaxed": {"by the learned potential": 16, "by DFT, until clearly higher": 3}, "in_PBE0-D3(BJ)": {"bonds_to_the_centre": [{"ligand": "Cl", "count": 3, "distances_Å": {"Ge–Cl": 2.149}, "bond_order": 0.96, "relaxed_force_constant_N_per_m": 230, "ligand's_intrinsic_charge_e": -0.26}], "angles_degrees": {"Cl–Ge–Cl": [109]}, "centre's_charge_e": {"intrinsic": 0.78, "Bader": 1.49}, "centre's_intrinsic_spin_population": 0.59, "dipole_moment_D": 1.15, "highest_filled_level_eV": -7.64, "orbital_gap_eV": 2.95, "zero_point_energy_kJ_per_mol": 9.8, "entropy_at_298_K_J_per_mol_K": 336, "strongest_harmonic_infrared_bands_[cm⁻¹,km/mol]": [[128, 3], [162, 4], [379, 9], [418, 183]], "atoms_Å": "Ge 0.000 0.000 0.000; Cl 1.586 -1.138 -0.899; Cl 0.638 2.044 0.179; Cl -0.378 -0.783 1.965"}}, {"species": "nPr", "name": "propyl radical", "formula": "C3H7", "smiles": "[CH2]CC", "spin": "doublet", "⟨S²⟩_in_ωB97M-V": 0.753}], "run_times": ["search over shapes, conformers and spins, with the learned potential OrbMol-v2, 3 runs (4 to 14 atoms): 15 to 84 s each on 4 vCPUs (AMD EPYC).", "PBE0-D3(BJ) relaxations and vibrations, in the DFT code (14 atoms): 273 s on 8 vCPUs (AMD EPYC).", "single points in four functionals, with PBE0's charges and bond orders, in the DFT code (14 atoms): 68 s on 8 vCPUs (AMD EPYC).", "PBE0-D3(BJ) relaxations and vibrations, in the DFT code, 2 runs (4 to 10 atoms): 15 to 241 s each on 4 vCPUs (AMD EPYC).", "single points in four functionals, with PBE0's charges and bond orders, in the DFT code, 2 runs (4 to 10 atoms): 35 to 41 s each on 4 vCPUs (AMD EPYC).", "CCSD(T) in a triple-zeta basis, and MP2 in a quadruple-zeta one, in the DFT code (14 atoms): 246 s on 16 vCPUs (AMD EPYC).", "CCSD(T) in a triple-zeta basis, and MP2 in a quadruple-zeta one, in the DFT code, 2 runs (4 to 10 atoms): 22 to 48 s each on 8 vCPUs (AMD EPYC).", "PBE0-D3(BJ) single points of the two unrelaxed fragments, in the DFT code (4 atoms): 5 s on 4 vCPUs (AMD EPYC)."]}